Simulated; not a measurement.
{"formula": "AgAuF5", "space_group": "P-1", "property": "surface energy and band edges", "of": {"face": "(0 1 -1)", "termination": "F, with F at 0.93 Å and AgAuF at 1.52 Å beneath it as cut"}, "method": {"name": "r²SCAN on a slab, with HSE06 for the band edges that are marked so", "program": "dft", "known_error": "Magnets with a gap are untested, and on ten faces of other crystals ionisation energies were on average 0.8 eV too low in r²SCAN and 0.4 eV off in HSE06, and up to 1.7 and 1.1 too low."}, "notes": ["The slab was started in the crystal's magnetic order, and no other was tried at the face.", "The band edges are the crystal's own, and leave out the face's states in the gap.", "The moments are sizes, for each element's outermost atoms, however deep those lie. Each is within a sphere whose radius is about 0.4 of its atom's shortest bond, so a change in that bond at the face changes the value by that alone.", "The cut breaks 7.1 Ag–F (2.28 Å) bonds per nm², for the two new faces together.", "The slab's atoms weren't shaken in DFT, so any distortion that orders the orbitals at the face may have been missed. In our tests with a U on six faces whose ions have a choice of orbitals, shaking lowered two surface energies, by 12 and 23%.", "Spin–orbit coupling is left out, which can narrow the gap, and move a band edge by tenths of an eV if that has Au character.", "The slab is bare and stoichiometric. A learned potential (PET-OMat) chose its cut and starting positions, from which r²SCAN relaxed it, with its middle held. A reconstruction may have been missed.", "The remaining notes are on the crystal's structure and ground state.", "r²SCAN can choose the wrong magnetic order, or give one to a crystal that really has none."], "caution": "The crystal's structure or ground state is in some doubt; see the notes after the results.", "values": {"surface_energy_J_per_m2": 0.22, "ionisation_energy_eV": 8.1, "electron_affinity_eV": 7.41, "ionisation_energy_hse06_eV": 9.24, "electron_affinity_hse06_eV": 6.76, "gap_at_face_eV": 0.32, "empty_surface_states_below_conduction_bottom_eV": 0.38, "tensile_surface_stress_averaged_over_directions_N_per_m": 0.5, "outer_atoms_move_out_from_slab_middle_A": {"F": 0.07}, "moment_within_spheres_of_topmost_atoms_μB": {"Ag": 0.37}, "their_moment_within_spheres_in_the_crystal_μB": {"Ag": 0.36}}, "structure": {"cell": {"a": 4.031, "b": 4.741, "c": 5.992, "alpha": 92.99, "beta": 100.6, "gamma": 106.64}, "sites": [["Ag", "1a", 0, 0, 0], ["Au", "1g", 0, 0.5, 0.5], ["F", "1d", 0.5, 0, 0], ["F", "2i", 0.1264, 0.4066, 0.8082], ["F", "2i", 0.214, 0.2234, 0.3798]], "relaxed_in": "r²SCAN", "starting_structure": "a calculated one, made by putting other elements into a structure from the Materials Project or the Crystallography Open Database and relaxing it with the learned potential PET-OMat", "slab": {"atoms": 70, "thickness_A": 18.9, "surface_cell": {"a": 7.44, "b": 8.06, "gamma": 109.3}}}, "ground_state": {"method": "r²SCAN", "program": "dft", "energy_above_hull_meV_per_atom": 0, "magnetic_order": "antiferromagnetic"}, "notes_on_the_results": {"notes": ["The remaining notes are on the crystal's structure and ground state.", "Without a U, the gap in r²SCAN of a compound with moments on an open d shell can be several times too narrow."]}, "run_times": {"this_property": ["The learned potential PET-OMat, first guess at the structure, which DFT may not use (14 atoms): 8 s on 4 vCPUs (AMD EPYC).", "The learned potential PET-OMat, screening and relaxations of candidate slabs, 4 runs: from 91 s (at most 96 atoms, 1 face) to 13 min (at most 96 atoms, 16 faces) on 16 vCPUs (AMD EPYC), summing to 20 min.", "r²SCAN relaxation in a fixed cell, 6 runs (spin-polarised, cell with vacuum): from 68 s (70 atoms, 9 k-points, 4 steps) to 3.8 min (84 atoms, 9 k-points, 10 steps) on 16 vCPUs (AMD EPYC), summing to 12 min.", "r²SCAN single point, 12 runs (spin-polarised): from 10 s (14 atoms, 160 k-points) to 2.8 min (70 atoms, 20 k-points, cell with vacuum) on 16 vCPUs (AMD EPYC), summing to 11 min.", "r²SCAN single point with band energies, 4 runs (spin-polarised): from 11 s (14 atoms, 84 k-points, bands at 1 k-point) to 4.9 min (70 atoms, 20 k-points, bands at 29 k-points, cell with vacuum) on 16 vCPUs (AMD EPYC), summing to 12 min.", "r²SCAN single point with band energies (14 atoms, 36 k-points, bands at 1 k-point, spin-polarised): 14 s on 4 vCPUs (AMD EPYC).", "HSE06 single point with band energies (14 atoms, 36 k-points, bands at 6 k-points, spin-polarised): 37 s on 16 vCPUs (AMD EPYC).", "HSE06 single point, 3 runs (6 k-points, spin-polarised, cell with vacuum): from 2.9 min (42 atoms) to 5.0 min (56 atoms) on 16 vCPUs (AMD EPYC), summing to 11 min.", "Together these used 18 vCPU-hours.", "These runs were for 3 cuts of its faces together."]}}